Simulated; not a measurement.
{"fragment": "RhCl", "formula": "RhCl", "covered_by": "Si*, 24 in the cell, or 15.2 a nm²", "face": "MnP-type RhSi(011)", "about": "Part of a network of reactions for the thermal atomic layer deposition of RhSi on itself. The slab was cut from the crystal at rev-vdW-DF2's lattice (a = 5.570, b = 3.107, c = 6.393 Å), and is 7.0 Å thick, with its lowest 50% of atoms held and Si outermost. In rev-vdW-DF2 it had the lowest surface energy of 38 endings of 9 low-index faces that aren't polar, each in its smallest cell, at chemical potentials midway between those of the film's equilibria with its two neighbouring solids. In rev-vdW-DF2's tests of this slab with Cl, CO and an adatom, a finer k-mesh than the energies' moved an energy of adsorption by up to 0.02 eV (1.2%), and more held layers by 0.05 eV (3.8%), where the percentages are of those energies' mean size. The film is taken to be this form of the crystal, though it may grow in another, or be amorphous.", "method": "Plane-wave PAW DFT in our DFT code. rev-vdW-DF2 made the structures and vibrations, from starts that learned potentials proposed, and r²SCAN+rVV10, optB88-vdW and RPBE are single points on those structures. optB88-vdW is close kin to rev-vdW-DF2, so their agreement shows little. RPBE has no dispersion, so it binds large fragments too weakly, to the slab and to each other. A star marks what is adsorbed. Energies are electronic, with no zero-point energy unless they say so. PET-MAD ran with D3 dispersion. The slab is Rh48Si48, with its lowest 48 atoms held, in a cell of 1.58 nm² by 25 Å, with a dipole correction. Its k-mesh is 2×2 shifted for structures and 2×2 shifted for energies, which are extrapolated from a Gaussian smearing of 0.2 eV. Each energy had a search for lower electronic states. rev-vdW-DF2's also tested for a magnet, and the other methods have spin only where it found one. In a bond or a structure the slab's atoms are marked (s) and the layer's (l), and z is from the slab's highest atom under the layer alone. Atoms count as bonded within 1.22 times the sum of their covalent radii plus 0.1 Å, and hollows of different stacking aren't told apart. Wavenumbers are with the slab held still, so by the reduced mass the stretch of a bond to one of its atoms is too low, by up to about half where that atom is much the lighter. The layer is held still too, so the stretch of a heavy atom's bond to one of its light atoms can be several times too low. The layer serves as the surface. Its atoms stay near their places in the lowest arrangement found in which all touch the slab, and none of the slab's moves by over about 1.8 Å. Each energy is taken against that layer alone. Whatever the equation names is added to the whole layer. Whether such a layer would form, or last at a process's temperature, isn't tested here.", "the_layer_alone_in_rev-vdW-DF2": {"copies_by_their_bonds": {"Si to 2 Rh and 1 Si": 8, "Si to 1 Si": 7, "Si to 1 Rh and 1 Si": 5, "Si to 1 Rh and 2 Si": 4}, "contacts_of_bonding_length_between_copies": {"Si–Si": 34}}, "known_errors": ["Against 9 binding energies of H, O and small molecules on Ru, Rh and Ir, derived from measurements, the mean absolute error was 0.33 eV (29% of the mean size) in rev-vdW-DF2, 0.49 (43%) in r²SCAN+rVV10, 0.33 (29%) in optB88-vdW and 0.29 (25%) in RPBE. In rev-vdW-DF2, all of them were too strong. RPBE's error is mostly that of NH₃ and two alkanes, which it binds too weakly or not at all. In rev-vdW-DF2, 7 differences between them of over 0.2 eV (0.61 on average) were 25% off, and 100% had the right sign. So rev-vdW-DF2 missed our pass mark (0.2 eV and 25%, with differences under 50% off and 85% right in sign). Trends between faces are barely tested. No measured case had a halogen, a precursor or a large ligand, or was on Mo or a compound.", "In all 26 whole reactions that were checked against tabulated enthalpies (of metal halides, carbonyls and RuO₄), all four methods put the way from the gaseous precursor to the film too far uphill, by a mean 1.6 to 1.9 eV a molecule (47% to 57% of the mean size). Their spread doesn't show this error, and how it's shared among the steps is unknown.", "That check is of clean faces. Among spectators only two values were checked, water's binding among O on Ru and CO's barrier to burning among O on Rh (with 0.44 of a layer, against the measured 0.5), and the mean absolute error was 0.18 eV (20% of the mean size) in rev-vdW-DF2, 0.33 (37%) in r²SCAN+rVV10, 0.18 (21%) in optB88-vdW and 0.27 (30%) in RPBE. These are too few for a pass.", "A lower arrangement may exist. A fragment that is no step's reactant has seldom had such a start.", "Of 161 random states and tops on covered faces, a search twice as long from another seed found one lower by over 0.1 eV for 29 (18%), by 1.12 eV at most, and only a higher one for 25. It found one for 1 of the 2 that had none.", "In 14 random cases with no spin in the narrower cells, VASP's r²SCAN+rVV10 gave the saddles' heights over their two ends within 0.008 eV of this program's on average (1.0% of their mean size), and 0.04 eV at worst."], "search": "The learned potential PET-MAD relaxed 40 starts, and then 16 changes to the lowest. Another learned potential relaxed the lowest again, with more starts. DFT relaxed 4 of the proposed structures.", "reaction": "Rh(solid) + HCl(g) → RhCl* + 0.5 H2(g)", "its_energy_eV": {"covered": {"rev-vdW-DF2": -1.76, "r²SCAN+rVV10": -1.9, "optB88-vdW": -1.8, "RPBE": -1.59, "range": "0.31 eV, 18% of their mean size (0.14 eV without RPBE)", "signs": "agree"}}, "in_rev-vdW-DF2": {"bonded": "Rh to 5 Si; Cl to 1 Si", "bonds_to_the_slab_Å": {"Rh1–Si(l)": [2.33, 2.35, 2.37, 2.55], "Rh1–Si(s)": [2.42], "Cl2–Si(l)": [2.17]}, "own_bonds_Å": {"Rh1–Cl2": 2.8}, "bader_charge_e": -1.51, "bader_charges_e": {"Rh1": -0.82, "Cl2": -0.69}, "work_function_eV": {"the_layer_alone": 4.76, "with_it": 4.89}, "structure_Å": "Rh1 0.00 0.00 2.29; Cl2 0.61 -1.78 4.36; Si(s) -0.89 -0.18 0.05; Si(l) -2.01 1.14 1.89; Si(l) 1.07 2.04 1.74; Si(l) 1.92 -0.07 0.96; Si(l) 1.56 -2.01 2.43"}, "notes": ["So that value says nothing of the layer's effect, and isn't given."], "notes_on_the_results": {"doubts": ["RhCl* moves an atom of the slab or the layer by 0.99 Å, so it doesn't simply lie on the face as that was cut."]}, "run_times": ["a search for a fragment's layers with the learned potential PET-MAD (132 atoms): 6,828 s on 16 vCPUs (AMD EPYC).", "anneals by molecular dynamics, and relaxations with a learned potential, and not DFT (120 atoms): 67 s on one shared H100.", "relaxations with a learned potential, and not DFT, 2 runs (120 to 122 atoms): 1 to 4 s each on one shared H100.", "rev-vdW-DF2 relaxation of a slab in our DFT code, 9 runs (120 to 122 atoms): 104 to 734 s each on 16 vCPUs (AMD EPYC, Intel Xeon).", "rev-vdW-DF2 single point on a slab in our DFT code, with a search for lower electronic states, 4 runs (120 to 122 atoms): 62 to 357 s each on 16 vCPUs (AMD EPYC, Intel Xeon).", "a search for a fragment's poses with the learned potential PET-MAD (122 atoms): 260 s on 16 vCPUs (Intel Xeon).", "r²SCAN+rVV10 single point on a slab in our DFT code, with a search for lower electronic states, 2 runs (120 to 122 atoms): 136 to 341 s each on 16 vCPUs (AMD EPYC, Intel Xeon).", "optB88-vdW single point on a slab in our DFT code, with a search for lower electronic states, 2 runs (120 to 122 atoms): 39 to 102 s each on 16 vCPUs (AMD EPYC, Intel Xeon).", "RPBE single point on a slab in our DFT code, with a search for lower electronic states, 2 runs (120 to 122 atoms): 42 to 49 s each on 16 vCPUs (AMD EPYC, Intel Xeon).", "rev-vdW-DF2 force constants of an adsorbate by finite differences in our DFT code (122 atoms): 401 s on 16 vCPUs (Intel Xeon)."]}